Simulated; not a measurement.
{"formula": "Li6Fe2O7", "space_group": "P-1", "property": "relaxed structure and formation energy", "method": {"name": "r²SCAN+U (U = 2.5 eV on Fe)", "program": "dft", "known_error": "On oxides and halides with a U in our tests, it missed measured formation enthalpies by 0.03 eV per atom and volumes by 1% on average. Its competing phases and elements may have used any of our builds. Put on one zero, their energies agreed within 0.13 meV per atom in nine of ten, but about one magnetic run in fifty ended in another state."}, "notes": ["A learned potential took the relaxation's first steps, and DFT finished it. No distortion of lower symmetry was looked for, except any that an order of spins or orbitals brings, so the crystal may be unstable against one.", "The hull is built from a list of measured and predicted phases of these elements, in the same method. Most of those were relaxed by a learned potential and then loosely by DFT, which in a few left the potential's cell as it was.", "The energies of the metals with a U, and of O₂, F₂ and Cl₂, each have a shift that is fitted to measured formation enthalpies.", "A label such as Li1 counts that element's sites, in the structure's order.", "The formation energy is relative to bcc Li, Fe's fitted energy and O₂'s fitted energy.", "Our list of phases has no other structure of this formula, so none was compared.", "Its gap is called direct or indirect in the zone of the magnetic cell, which is twice as large as the crystal's primitive cell and folds its bands.", "In our tests on oxides, the gap in r²SCAN with a U missed measured ones by 0.5 eV on average, and was about as often too wide as too narrow.", "r²SCAN+U can choose the wrong magnetic order, or give one to a crystal that really has none."], "caution": "Some of these results are doubtful; see the notes after them.", "values": {"formation_energy_eV_per_atom": -1.902, "energy_above_hull_meV_per_atom": 0, "band_gap_eV": 1.43, "gap_is_direct": false, "least_direct_gap_eV": 1.52, "density_g_per_cm3": 3.25, "volume_Å3_per_atom": 9.04, "magnetic_order": "antiferromagnetic", "kind_of_order_is_decided_in_this_method": true, "net_moment_μB_per_formula_unit": 0.0, "dimensions_of_bonding": 3, "is_polar": false, "nearest_neighbours_Å": {"Fe–O": 1.8, "Li–O": 1.92}, "neighbours": {"Li1": "5 O at 1.94 to 2.16 Å [LiO₅ square pyramid]", "Li2 and Li3": "5 O at 1.92 to 2.27 Å [LiO₅ square pyramid]", "Fe": "6 O (5 at 1.80 to 1.98 and 1 at 2.41 Å) [FeO₆ octahedron, uneven bonds, angles 82 to 95°]", "O1": "2 Fe at 1.98 Å and 4 Li (2 at 2.02 and 2 at 2.06 Å)", "O2": "2 Fe at 1.90 and 1.92 Å and 4 Li at 1.98 to 2.27 Å", "O3": "1 Fe at 1.82 Å and 5 Li at 1.94 to 2.08 Å", "O4": "2 Fe at 1.80 and 2.41 Å and 4 Li at 1.92 to 2.08 Å"}, "shortest_distances_of_other_pairs_Å": {"Li–Li": 2.55, "Li–Fe": 2.69, "Fe–Fe": 2.9}, "lowest_mixture_of_other_formulas": [{"formula": "Li2FeO3", "space_group": "P-1", "share_of_atoms": 0.4, "formation_energy_eV_per_atom": -1.86, "structure_is_from": "the Materials Project"}, {"formula": "Li5FeO4", "space_group": "Pbca", "share_of_atoms": 0.333, "formation_energy_eV_per_atom": -2.015, "structure_is_from": "the Materials Project"}, {"formula": "Li3FeO4", "space_group": "P2/c", "share_of_atoms": 0.267, "formation_energy_eV_per_atom": -1.812, "structure_is_by_analogy": true}], "energy_above_that_mixture_meV_per_atom": -4}, "structure": {"cell": {"a": 4.966, "b": 5.169, "c": 5.598, "alpha": 89.23, "beta": 71.77, "gamma": 83.86}, "sites": [["Li", "2i", 0.2734, 0.568, 0.4349], ["Li", "2i", 0.2726, 0.1275, 0.1618], ["Li", "2i", 0.3105, 0.1272, 0.6963], ["Fe", "2i", 0.2346, 0.659, 0.9411], ["O", "1a", 0, 0, 0], ["O", "2i", 0.011, 0.503, 0.7737], ["O", "2i", 0.4771, 0.7564, 0.6451], ["O", "2i", 0.453, 0.7424, 0.1264]], "relaxed_in": "r²SCAN+U (U = 2.5 eV on Fe)", "before_relaxation": {"source": "a calculated one from the Open Quantum Materials Database", "space_group": "P-1", "cell": {"a": 4.984, "b": 5.03, "c": 5.688, "alpha": 88.74, "beta": 72.64, "gamma": 79.6}, "sites": [["Li", "2i", 0.2651, 0.58, 0.4372], ["Li", "2i", 0.2754, 0.1309, 0.1658], ["Li", "2i", 0.2898, 0.1388, 0.6974], ["Fe", "2i", 0.2461, 0.6425, 0.9329], ["O", "1a", 0, 0, 0], ["O", "2i", 0.0011, 0.4973, 0.7694], ["O", "2i", 0.4626, 0.7605, 0.642], ["O", "2i", 0.4761, 0.7279, 0.1266]]}}, "notes_on_the_results": {"notes": ["Through their 5 O, Li1 and Li3 each share edges with 5 Li and 3 Fe, and corners with 7 Li (Li–O–Li 99 to 180°) and 2 Fe. Through its 5 O, Li2 shares edges with 4 Li and 4 Fe, and corners with 8 Li (Li–O–Li 99 to 180°) and 1 Fe. Through its 6 O, Fe shares edges with 10 Li and 2 Fe, and corners with 5 Li and 1 Fe (Fe–O–Fe 180°).", "Occupations of the d shells' natural orbitals, out of 1 for each spin, with U = 2.5 eV on Fe: Fe, majority 1.00 × 3, 0.98, 0.68 and minority 0.38, 0.32, 0.18, 0.17, 0.16.", "The electrons with a U may settle in several states, and this is the lowest that a search found in this cell."]}, "run_times": {"relaxation_and_ground_state": ["The learned potential PET-OMat, first guess at the structure, which DFT may not use (15 atoms): 9 s on 4 vCPUs (AMD EPYC).", "r²SCAN+U single point, 3 runs (15 atoms, 75 k-points, spin-polarised): 19 to 23 s each on 4 vCPUs (Intel Xeon), summing to 64 s.", "r²SCAN+U single point, 37 runs: from 6 s (15 atoms, 240 k-points, spin-polarised, light settings) to 65 s (60 atoms, 70 k-points, spin-polarised, light settings) on 16 vCPUs, summing to 16 min.", "r²SCAN+U search for the lowest filling of the orbitals, 2 runs (spin-polarised, light settings): 16 s (15 atoms, 18 k-points) and 18 s (30 atoms, 12 k-points) on 4 vCPUs (Intel Xeon).", "r²SCAN+U relaxation, 5 runs (spin-polarised): from 24 s to 64 s (both of those: 30 atoms, 72 k-points, 9 steps) on 16 vCPUs, summing to 4.2 min.", "r²SCAN+U single point with band energies, 3 runs (30 atoms, 168 k-points, spin-polarised): from 33 s (bands at 15 k-points) to 70 s (bands at 156 k-points) on 16 vCPUs (Intel Xeon), summing to 2.3 min.", "Together these used 6.1 vCPU-hours."]}}